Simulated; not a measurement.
{"formula": "Ba2LaPt", "space_group": "Amm2", "property": "orbital make-up of the electronic states", "method": {"name": "r²SCAN+rVV10, with Löwdin's projections of the states", "program": "our DFT code", "known_error": "In our tests on 61 crystals, our DFT code and VASP agreed within 0.05 eV on a centre and 1 point on a share nine times in ten, but another choice of orbitals often changes a share by 10 to 60% of itself, and typically moves a centre by 0.1 eV, or by 0.3 for an early metal's d and 0.7 for a metal's p."}, "notes": ["Our DFT code projects the states on free atoms' orbitals, made orthogonal by Löwdin's method, and our own script averages over energy, so counts and shares are approximate.", "The values leave out spin–orbit coupling."], "caution": "The crystal's structure or ground state is in some doubt; see the notes after the results.", "values": {"filled_shells": null, "shares_at_the_fermi_level_percent": null}, "structure": {"cell": {"a": 4.009, "b": 4.313, "c": 19.721}, "sites": [["Ba", "2a", 0, 0, 0], ["Ba", "2b", 0.5, 0, 0.3112], ["La", "2a", 0, 0, 0.6594], ["Pt", "2b", 0.5, 0, 0.1443]], "relaxed_in": "r²SCAN+rVV10", "starting_structure": "a calculated one from the Alexandria database"}, "ground_state": {"method": "r²SCAN+rVV10", "program": "our DFT code", "energy_above_hull_meV_per_atom": 97, "magnetic_order": "ferromagnetic", "kind_of_order_is_decided_in_this_method": false}, "notes_on_the_results": {"notes": ["A run for this analysis departs from the ground state's: a moment differs by 0.18 μB. So one of the two isn't converged, or they are in different states. For that reason its figures, which follow, don't count as the crystal's values. Filled states per atom, of the shells that this analysis covers, with their centre, and in brackets their mean energies around the 10% and the 90% mark: Ba 5p, 6.0 electrons at −14.52 eV (−14.79 to −14.32); La 5d, 2.4 electrons at −2.18 eV (−4.29 to −0.27); La 4f, 0.2 electrons at −2.51 eV (−3.73 to −0.29); Pt 5d, 9.0 electrons at −3.42 eV (−4.01 to −3.01). Energies are from the Fermi level, and states are counted down to −12 eV, or −17 for Ba 5p and La 5d. A shell may have gaps between its marks, and a little weight in a distant band can pull either one far out. The d shell of La is wide enough to take in part of its neighbours' states, so its count can be too high. The f shell of La is empty in the free atom, so what is counted in it is mixed in from other states, and depends much on the projection.", "A run for this analysis departs from the ground state's: a moment differs by 0.18 μB. So one of the two isn't converged, or they are in different states. For that reason its figures, which follow, don't count as the crystal's values. States at the Fermi level, per eV and per atom of each element: Ba 5d 0.925, La 5d 0.735, La 4f 0.075 and Pt 5d 0.093. So the states there are 56% Ba 5d, 22% La 5d, 2% La 4f, 3% Pt 5d and 17% in other orbitals. The d shells of Ba and La are wide enough to take in part of their neighbours' states, so their shares can be too high. All the states, of both spins, per eV and atom: 0.827 at the Fermi level. Below it they average 0.805 over 0.3 eV and 0.764 over 1.5 eV, and above it 1.252 and 1.551. Within 1.5 eV of the Fermi level, and averaged over about 0.1 eV, that density is highest (2.06) at +1.20 eV. It is lowest (0.24) at the lower end of that range.", "The remaining notes are on the crystal's structure and ground state.", "Another structure of this formula, one from Alexandria in space group P4/nmm, lies 74 meV per atom below the crystal.", "The magnetic order is undecided, since a rougher run with opposed spins, which are slight within the atomic spheres, ended near or below parallel spins and wasn't followed up. DFT often gives a metal weak moments that the real one lacks, so this one's may not be real."]}, "run_times": {"this_property": ["Our DFT code, r²SCAN+rVV10 single point with density of states, 8 runs (4 atoms, 16×16×16 k-mesh for the density of states, spin-polarised): from 5.4 min to 12 min (both of those: 13×13×13 k-mesh) on 16 vCPUs (Intel Xeon), summing to 64 min.", "Of these, the runs added for the analysis of the shells (methods run: r²SCAN+rVV10) used 9.0 vCPU-hours.", "Of these, the runs added for the analysis of the Fermi level (methods run: r²SCAN+rVV10) used 8.0 vCPU-hours.", "A calculation may also rest on runs that weren't added for it."]}}